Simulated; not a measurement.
{"step": "MoO2(acac)2* → MoO(acac)2* + O*", "covered_by": "Al*, 9 in the cell, or 5.4 a nm²", "abbreviations": {"acac": "acetylacetonate, C5H7O2"}, "face": "Mo(321)", "about": "Part of a network of reactions for the thermal atomic layer deposition of Mo on itself. The slab was cut from the crystal at rev-vdW-DF2's lattice (a = 3.149 Å), and is 8.2 Å thick, with its lowest 45% of atoms held. It has narrow (110) terraces, between close-packed steps. In rev-vdW-DF2's tests of this slab with Cl, CO and an adatom, a finer k-mesh than the energies' moved an energy of adsorption by up to 0.02 eV (0.9%), a wider cell (where the site was the same) by 0.010 eV (0.5%), and more held layers by 0.007 eV (0.4%), where the percentages are of those energies' mean size.", "method": "Plane-wave PAW DFT in our DFT code. rev-vdW-DF2 made the structures and vibrations, from starts that learned potentials proposed, and r²SCAN+rVV10, optB88-vdW and RPBE are single points on those structures. optB88-vdW is close kin to rev-vdW-DF2, so their agreement shows little. RPBE has no dispersion, so it binds large fragments too weakly, to the slab and to each other. A star marks what is adsorbed. Energies are electronic, with no zero-point energy unless they say so. PET-MAD ran with D3 dispersion. The slab is Mo99, with its lowest 45 atoms held, in a cell of 1.67 nm² by 27.5 Å, with a dipole correction. Its k-mesh is 2×2 shifted for structures and 2×2 shifted for energies, which are extrapolated from a Gaussian smearing of 0.2 eV. Each energy had a search for lower electronic states. rev-vdW-DF2's also tested for a magnet, and the other methods have spin only where it found one. In a bond or a structure the slab's atoms are marked (s) and the layer's (l), and z is from the slab's highest atom under the layer alone. Atoms count as bonded within 1.22 times the sum of their covalent radii plus 0.1 Å, and hollows of different stacking aren't told apart. Wavenumbers are with the slab held still, so by the reduced mass the stretch of a bond to one of its atoms is too low, by up to about half where that atom is much the lighter. The layer is held still too, so the stretch of a heavy atom's bond to one of its light atoms can be several times too low. The layer serves as the surface. Its atoms stay near their places in the lowest arrangement found in which all touch the slab, and none of the slab's moves by over about 1.8 Å. Each energy is taken against that layer alone. Whatever the equation names is added to the whole layer. Whether such a layer would form, or last at a process's temperature, isn't tested here. Each reactant and product is at its lowest found, in a cell of its own with the whole layer.", "the_layer_alone_in_rev-vdW-DF2": {"copies_by_their_bonds": {"Al to 6 Mo": 9}, "contacts_of_bonding_length_between_copies": {"Al–Al": 9}}, "search": "The learned potential PET-MAD began 18 scans and 40 guesses with the bonds half made, and refined the lowest. DFT tried 3 of its lowest paths, and a lower one may exist. Moves between sites are taken to be faster than the step.", "known_errors": ["Against 15 barriers of small molecules on Ru, Rh, Ir and NiAl, derived from measurements (three are those of functionals that match molecular beams, one of them RPBE), the mean absolute error was 0.41 eV (46% of the mean size) in rev-vdW-DF2, 0.50 (55%) in r²SCAN+rVV10, 0.35 (39%) in optB88-vdW and 0.16 (18%) in RPBE. On average rev-vdW-DF2 put the 7 from the gas 0.56 eV (77%) too low, the 5 splittings on the surface 0.29 eV (31%) too low and the 3 recombinations 0.28 eV (22%) too high. In rev-vdW-DF2, 29 differences between them of over 0.2 eV (0.87 on average) were 58% off, and 86% had the right sign. So rev-vdW-DF2 missed our pass mark (0.2 eV and 25%, with differences under 50% off and 85% right in sign). RPBE met it. Trends between faces are barely tested. No measured case had a halogen, a precursor or a large ligand, or was on Mo or a silicide.", "In all 26 whole reactions that were checked against tabulated enthalpies (of metal halides, carbonyls and RuO₄), all four methods put the way from the gaseous precursor to the film too far uphill, by a mean 1.6 to 1.9 eV a molecule (47% to 57% of the mean size). Their spread doesn't show this error, and how it's shared among the steps is unknown.", "That check is of clean faces. Among spectators only two values were checked, water's binding among O on Ru and CO's barrier to burning among O on Rh (with 0.44 of a layer, against the measured 0.5), and the mean absolute error was 0.18 eV (20% of the mean size) in rev-vdW-DF2, 0.33 (37%) in r²SCAN+rVV10, 0.18 (21%) in optB88-vdW and 0.27 (30%) in RPBE. These are too few for a pass.", "A lower arrangement may exist. A fragment that is no step's reactant has seldom had such a start.", "Of 161 random states and tops on covered faces, a search twice as long from another seed found one lower by over 0.1 eV for 29 (18%), by 1.12 eV at most, and only a higher one for 25. It found one for 1 of the 2 that had none.", "In 14 random cases with no spin in the narrower cells, VASP's r²SCAN+rVV10 gave the saddles' heights over their two ends within 0.008 eV of this program's on average (1.0% of their mean size), and 0.04 eV at worst."], "outcome": "The top is a saddle that was converged on DFT's forces, with a negative curvature along its mode. DFT relaxations from its two sides gave the structures before and after it. Those could stop at 0.05 eV/Å, so either may be a shelf and no true minimum.", "top_above_the_reactants_eV": {"covered": {"rev-vdW-DF2": 1.04, "r²SCAN+rVV10": 1.31, "optB88-vdW": 0.9, "RPBE": 0.75, "range": "0.56 eV, 56% of their mean size (0.41 eV without RPBE)"}, "clean": {"rev-vdW-DF2": 0.14, "r²SCAN+rVV10": 0.14, "optB88-vdW": 0.15, "RPBE": 0.15}}, "top_above_the_free_molecule_eV": {"covered": {"rev-vdW-DF2": -5.05, "r²SCAN+rVV10": -5.5, "optB88-vdW": -5.25, "RPBE": -2.0, "range": "3.50 eV, 79% of their mean size (0.45 eV without RPBE)", "signs": "agree"}, "clean": {"rev-vdW-DF2": -7.03, "r²SCAN+rVV10": -7.86, "optB88-vdW": -6.83, "RPBE": -3.39}}, "rise_of_the_top_from_the_clean_face_eV": {"rev-vdW-DF2": 1.99, "r²SCAN+rVV10": 2.36, "optB88-vdW": 1.57, "RPBE": 1.39, "range": "0.97 eV, 53% of their mean size (0.79 eV without RPBE)", "signs": "agree"}, "rates": {"about": "By transition-state theory, at kT/h over the highest in free energy of the top and the two sides, with no tunnelling, diffusion or count of equivalent paths. Where two fragments meet, a constant is per site, and is to be multiplied by both coverages. The adsorbate's atoms vibrate harmonically on a rigid slab, with imaginary modes and those under 50 cm⁻¹ raised to that, which understates the entropy of what is loosely bound. They leave out the layer's own vibrations and the entropy of its arrangements. The products apart have no energy here, so no rise to them is counted.", "°C": [200, 300, 400], "forward": {"rev-vdW-DF2_zero_point_change_to_the_top_eV": 0.0, "rev-vdW-DF2_prefactor_over_the_top_at_300_°C_per_s": "1.9e+14", "log10_rate_constant_per_s": {"rev-vdW-DF2": [3.1, 5.1, 6.5], "r²SCAN+rVV10": [0.2, 2.8, 4.5], "optB88-vdW": [4.6, 6.4, 7.6], "RPBE": [6.2, 7.7, 8.7], "range": [6.0, 4.9, 4.2], "range_without_RPBE": [4.4, 3.6, 3.1]}}, "from_the_gas": {"about": "Of an ideal gas that is trapped at every collision, and then either leaves or takes this step, on 15 sites a nm².", "collisions_per_site_and_s_at_10_Pa": [4500.0, 4100.0, 3700.0], "log10_chance_per_collision": {"rev-vdW-DF2": [0.0, 0.0, 0.0], "r²SCAN+rVV10": [0.0, 0.0, 0.0], "optB88-vdW": [0.0, 0.0, 0.0], "RPBE": [0.0, 0.0, 0.0], "range": [0.0, 0.0, 0.0], "range_without_RPBE": [0.0, 0.0, 0.0]}}}, "in_rev-vdW-DF2": {"apart": {"MoO2(acac)2*": "Mo to 1 Al and 4 Mo; C to 1 Mo; H to 1 Mo; C to 2 Mo; O to 1 Mo (×2); C to 1 Al; O to 1 Al; O to 2 Al; O to 2 Al and 1 Mo"}, "along_the_path": {"before": {"eV_against_the_top_on_the_structures_mesh": -0.54, "parting_Mo1–O30_Å": 2.14, "bonded": "Mo to 1 Al and 4 Mo; O to 1 Mo (×2); O to 1 Al; O to 2 Al; O to 2 Al and 1 Mo"}, "top": {"eV_against_the_top_on_the_structures_mesh": 0.0, "parting_Mo1–O30_Å": 2.96, "bonded": "Mo to 1 Al and 4 Mo; O to 1 Mo (×2); O to 1 Al; O to 2 Al; O to 2 Al and 1 Mo"}, "after": {"eV_against_the_top_on_the_structures_mesh": -0.51, "parting_Mo1–O30_Å": 3.61, "bonded": "Mo to 2 Al and 4 Mo; O to 1 Mo (×2); O to 1 Al; O to 2 Al and 1 Mo (×2)"}}, "at_the_top": {"bonds_to_the_slab_Å": {"Mo1–Mo(s)": [2.6, 2.65, 2.85, 3.08], "Mo1–Al(l)": [2.93], "O7–Mo(s)": [2.31], "O15–Al(l)": [1.82], "O21–Mo(s)": [2.2], "O30–Al(l)": [1.76, 1.77], "O31–Al(l)": [1.86, 1.94], "O31–Mo(s)": [2.29]}, "own_bonds_Å": {"C2–C6": 1.49, "Mo1–O7": 2.14, "C6–O7": 1.31, "C6–C8": 1.41, "C8–C10": 1.4, "C10–C11": 1.5, "C10–O15": 1.3, "C16–C20": 1.49, "Mo1–O21": 2.15, "C20–O21": 1.31, "C20–C22": 1.39, "C22–C24": 1.41, "C24–C25": 1.5, "Mo1–O29": 2.1, "C24–O29": 1.28, "Mo1–O31": 2.11}, "bader_charge_e": -3.75, "bader_charges_e": {"Mo1": 1.14, "C2": -0.01, "C6": 0.68, "O7": -1.16, "C8": -0.06, "C10": 0.72, "C11": 0.01, "O15": -1.35, "C16": -0.01, "C20": 0.65, "O21": -1.17, "C22": -0.04, "C24": 0.77, "C25": 0.02, "O29": -1.14, "O30": -1.64, "O31": -1.54}, "work_function_eV": {"the_layer_alone": 4.58, "with_it": 3.58}, "wavenumbers_cm-1": "163i 34 39 56 59 72 80 93 98 113 127 131 143 146 151 168 187 199 219 235 241 247 252 266 277 299 324 363 409 423 435 440 449 459 501 510 512 557 585 594 619 631 651 774 797 910 922 930 939 977 984 997 1000 1002 1007 1009 1011 1174 1182 1248 1258 1315 1318 1333 1342 1342 1351 1383 1390 1393 1412 1414 1421 1423 1424 1454 1481 1507 1532 2736 2808 2925 2934 2947 2976 2988 3005 3033 3047 3049 3049 3100 3112", "structure_Å": "Mo1 0.00 0.00 1.60; C2 1.66 2.35 3.57; H3 2.12 3.08 4.24; H4 2.22 2.34 2.61; H5 1.74 1.33 3.97; C6 0.24 2.69 3.27; O7 -0.42 1.94 2.43; C8 -0.37 3.83 3.83; H9 0.23 4.38 4.55; C10 -1.68 4.28 3.64; C11 -2.22 5.43 4.44; H12 -1.53 5.77 5.21; H13 -3.18 5.14 4.90; H14 -2.45 6.26 3.75; O15 -2.51 3.78 2.77; C16 -4.10 -0.93 3.07; H17 -4.64 0.02 2.90; H18 -4.50 -1.41 3.98; H19 -4.32 -1.60 2.21; C20 -2.63 -0.70 3.15; O21 -2.09 -0.12 2.10; C22 -1.91 -1.12 4.26; H23 -2.49 -1.58 5.06; C24 -0.53 -0.99 4.47; C25 0.09 -1.49 5.74; H26 0.73 -2.36 5.50; H27 -0.66 -1.79 6.49; H28 0.75 -0.72 6.17; O29 0.29 -0.49 3.63; O30 0.48 -2.88 2.12; O31 2.06 -0.44 1.47; Mo(s) -0.64 -1.03 -0.76; Mo(s) 1.72 0.35 -0.65; Mo(s) -0.26 2.12 0.12; Mo(s) -2.61 0.61 0.10; Al(l) 1.81 -2.26 1.14; Al(l) -2.58 3.64 0.96; Al(l) -0.77 -3.22 0.94; Al(l) 3.93 -0.49 0.94"}}, "doubts": ["Some of these results are doubtful; see the notes after them."], "notes_on_the_results": {"doubts": ["In rev-vdW-DF2 1 of 5 starts of MoO2(acac)2* on the clean face didn't stay as they were. The lowest of those became MoO(acac)2* + O*, 1.25 eV above the given state, which may be short-lived."]}, "run_times": ["a search for a fragment's layers with the learned potential PET-MAD (135 atoms): 2,510 s on 16 vCPUs (Intel Xeon).", "anneals by molecular dynamics, and relaxations with a learned potential, and not DFT (108 atoms): 92 s on one shared H100.", "relaxations with a learned potential, and not DFT (108 atoms): 2 s on one shared H100.", "rev-vdW-DF2 relaxation of a slab in our DFT code, 2 runs (108 atoms): 187 to 347 s each on 16 vCPUs (Intel Xeon).", "rev-vdW-DF2 single point on a slab in our DFT code, with a search for lower electronic states, 4 runs (108 to 139 atoms): 54 to 1,365 s each on 16 vCPUs (AMD EPYC, Intel Xeon).", "a search for a fragment's poses with the learned potential PET-MAD (139 atoms): 2,208 s on 16 vCPUs (Intel Xeon).", "a search for a step's saddles with the learned potential PET-MAD (139 atoms): 1,400 s on 16 vCPUs (AMD EPYC).", "rev-vdW-DF2 search for a saddle and its ends in our DFT code, with the learned potential PET-MAD choosing the steps (139 atoms): 3,722 s on 16 vCPUs (AMD EPYC).", "r²SCAN+rVV10 single point on a slab in our DFT code, with a search for lower electronic states, 2 runs (108 to 139 atoms): 394 to 547 s each on 16 vCPUs (Intel Xeon).", "optB88-vdW single point on a slab in our DFT code, with a search for lower electronic states, 2 runs (108 to 139 atoms): 81 to 115 s each on 16 vCPUs (AMD EPYC).", "RPBE single point on a slab in our DFT code, with a search for lower electronic states, 2 runs (108 to 139 atoms): 60 to 64 s each on 16 vCPUs (AMD EPYC, Intel Xeon).", "rev-vdW-DF2 force constants of an adsorbate by finite differences in our DFT code, 6 runs (139 atoms): 1,435 to 3,520 s each on 16 vCPUs (AMD EPYC, Intel Xeon)."]}